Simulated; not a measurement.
{"formula": "AcBrF2", "space_group": "Cmcm", "property": "relaxed structure and formation energy", "method": {"name": "r²SCAN", "program": "dft", "known_error": "On oxides and halides in our tests, it missed measured formation enthalpies by 0.07 eV per atom and volumes by 1% on average."}, "notes": ["A learned potential took the relaxation's first steps, and DFT finished it. No distortion of lower symmetry was looked for, except any that an order of spins or orbitals brings, so the crystal may be unstable against one.", "The values with spin–orbit coupling rest on a further run, with no atom moved. All the others leave it out.", "The hull is built from a list of measured and predicted phases of these elements, in the same method. Most of those were relaxed by a learned potential and then loosely by DFT, which in a few left the potential's cell as it was.", "The formation energy is relative to fcc Ac, solid Br₂ and F₂ molecules.", "Actinium has no stable isotope, so this crystal is radioactive.", "The gap of a halide in r²SCAN is typically 25 to 35% too narrow, by our tests."], "structure": {"cell": {"a": 4.229, "b": 11.354, "c": 7.356}, "sites": [["Ac", "4c", 0, 0.2238, 0.25], ["Br", "4c", 0, 0.9445, 0.25], ["F", "8f", 0, 0.3129, 0.5652]], "relaxed_in": "r²SCAN", "before_relaxation": {"source": "a calculated one from the Alexandria database", "space_group": "Cmcm", "cell": {"a": 4.232, "b": 11.367, "c": 7.486}, "sites": [["Ac", "4c", 0, 0.2297, 0.25], ["Br", "4c", 0, 0.9493, 0.25], ["F", "8f", 0, 0.3109, 0.5672]]}}, "values": {"formation_energy_eV_per_atom": -3.845, "energy_above_hull_meV_per_atom": 22, "cohesive_energy_eV_per_atom": 5.5, "band_gap_eV": 5.57, "gap_is_direct": false, "least_direct_gap_eV": 5.61, "density_g_per_cm3": 6.49, "volume_Å3_per_atom": 22.08, "magnetic_order": "none", "formation_energy_with_spin_orbit_eV_per_atom": -3.839, "band_gap_with_spin_orbit_eV": 5.56, "least_direct_gap_with_spin_orbit_eV": 5.57, "dimensions_of_bonding": 3, "is_polar": false, "nearest_neighbours_Å": {"Ac–F": 2.53, "Ac–Br": 3.17}, "neighbours": {"Ac": "6 F (2 at 2.53 and 4 at 2.55 Å) and 3 Br (1 at 3.17 and 2 at 3.28 Å) [2 more Br at 4.15 Å]", "Br": "3 Ac (1 at 3.17 and 2 at 3.28 Å)", "F": "3 Ac (1 at 2.53 and 2 at 2.55 Å)"}, "lowest_mixture_of_other_formulas": [{"formula": "AcF3", "space_group": "P6_3cm", "share_of_atoms": 0.5, "formation_energy_eV_per_atom": -4.577, "structure_is_by_analogy": true}, {"formula": "AcBr2F", "space_group": "R3m", "share_of_atoms": 0.5, "formation_energy_eV_per_atom": -3.129, "structure_is_from": "Alexandria"}], "energy_above_that_mixture_meV_per_atom": 8}, "notes_on_the_results": {"notes": ["Through its 3 Br and 6 F, Ac shares faces with 2 Ac, edges with 4 Ac, and corners with 4 Ac.", "The crystal lies 22 meV per atom above another structure of this formula, one from our own calculations in space group R-3m. That structure has a formation energy of −3.868 eV per atom and 22.6 Å³ per atom, and is listed with 8 atoms in its primitive cell. On its own mesh of k-points, that structure's gap is 6.0 eV in r²SCAN.", "No moments survive from a start with parallel spins.", "The band gap is indirect, from a point near k = (0.4, 0, 0) to Γ. The least direct gap lies at Γ. Here k is in the reciprocal axes of the conventional cell."]}, "run_times": {"relaxation_and_ground_state": ["The learned potential PET-MAD, first guess at the structure, which DFT may not use (8 atoms): 13 s on 4 vCPUs (AMD EPYC).", "r²SCAN single point, 3 runs (8 atoms): from 4 s (45 k-points) to 24 s (48 k-points, spin-polarised) on 4 vCPUs, summing to 38 s.", "r²SCAN relaxation (8 atoms, 48 k-points, 5 steps): 32 s on 4 vCPUs (Intel Xeon).", "r²SCAN single point with band energies, 2 runs (8 atoms, 48 k-points): 6 s (bands at 16 k-points) and 26 s (bands at 76 k-points) on 4 vCPUs.", "r²SCAN+SOC single point with band energies (8 atoms, 45 k-points, bands at 12 k-points): 37 s on 4 vCPUs (AMD EPYC).", "Together these used 10 vCPU-minutes."]}}